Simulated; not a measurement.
{"formula": "WSeS", "space_group": "P-3m1", "property": "refractive index and optical absorption", "method": {"name": "r²SCAN+rVV10 by independent particles, moved to HSE06's gap, without excitons, local fields, phonons or spin–orbit coupling", "program": "dft", "known_error": "In our tests on 54 crystals with direct gaps over 1.2 eV, it missed the refractive index measured below the gap by 3% on average, while Abbe numbers were about a quarter too high, and absorption near the edge was often only half the measured."}, "notes": ["Local fields would lower the index and the absorption most for light polarised perpendicular to its layers. In our tests on four layered semiconductors, that index less the one within the layers was 0.2 to 0.6 too high, so a large birefringence may be half the real one, and a small one many times too small or of the wrong sign. If p, d or f levels of W form a band edge, spin–orbit coupling mixes them, which can brighten a weak or forbidden transition, though not one that parity forbids, and can shrink the spread between polarisations.", "The onsets share the error of HSE06's gap. In our tests on 150 semiconductors to which it gave 1 to 4 eV, HSE06 missed the measured gap by 0.3 eV on average, and was up to about 1 eV too narrow in ionic ones.", "The remaining notes are on the crystal's structure and ground state.", "With spin–orbit coupling a gap in r²SCAN+rVV10 is usually too narrow, so it needn't be nearer the real one than the gap without."], "caution": "Some of these results are doubtful; see the notes after them.", "values": {"refractive_index_at_long_wavelengths": 3.41, "electronic_permittivity": 11.6, "refractive_index_at_589_nm": 4.13, "refractive_index_at_589_nm_by_polarisation": {"across c": 4.54, "along c": 3.16}, "birefringence_at_long_wavelengths": 0.699, "birefringence_at_589_nm": 1.38, "abbe_number": null, "onset_of_direct_absorption_at_1_per_μm_eV": 1.95, "onset_above_band_gap_eV": 0.78, "onset_of_direct_absorption_at_10_per_μm_eV": 2.31, "direct_absorption_at_589_nm_per_μm": 6.6, "efficiency_of_an_ideal_solar_cell_0.5_μm_thick_by_direct_absorption_percent": 13.2}, "structure": {"cell": {"a": 3.232, "c": 25.659}, "sites": [["W", "2d", "1/3", "2/3", 0.1207], ["W", "2d", "1/3", "2/3", 0.6293], ["Se", "2d", "1/3", "2/3", 0.3048], ["Se", "2d", "1/3", "2/3", 0.4365], ["S", "2d", "1/3", "2/3", 0.8191], ["S", "2d", "1/3", "2/3", 0.9393]], "relaxed_in": "r²SCAN+rVV10", "starting_structure": "a calculated one from the Alexandria database"}, "ground_state": {"method": "r²SCAN+rVV10", "program": "dft", "energy_above_hull_meV_per_atom": 13, "magnetic_order": "none"}, "notes_on_the_results": {"notes": ["Every transition is moved up by 0.28 eV, which makes the least direct gap 1.22 eV, as in HSE06. The band gap in HSE06 is 1.18 eV, and without phonons nothing is absorbed between the two.", "The transition across r²SCAN+rVV10's least direct gap, at K, is weak: its Kane energy 2|p|²/m is 0.01 eV, as a mean over polarisations (0.02 across c and 0.00 along c). That is summed over the 2 transitions within about 0.03 eV of the lowest. The first transition at that point whose mean Kane energy is 1 eV or more lies 0.75 eV higher.", "Direct absorption that is under 1 per μm, but can still matter in a thick piece, begins at the least direct gap of 1.22 eV.", "Some polarisation reaches 1 per μm at 1.95 eV, and at 2.59 eV all of them do, a spread of 0.64 eV. By axis, it is first reached at 1.95 eV across c and 2.59 eV along c.", "Up to 8 eV, the mean ε₂, smoothed, has peaks of 14 at 3.3 eV and 13 at 6.1 eV.", "Light of 589 nm lies above the direct gap, so the index there is the real part of a complex one, which we haven't tested and which can change fast with the wavelength. The mean index rises by 0.4154 from 656 to 486 nm, for an Abbe number of 7.5, which doesn't count, since the crystal absorbs at or near those wavelengths.", "Sunlight (AM1.5G) offers 41.0 mA/cm² above the band gap of 1.18 eV, of which a film 500 nm thick on a mirror, with no reflection at its front, absorbs 16.7. With only the radiative loss of a perfect absorber with that gap, a film's efficiency would be 13.2%.", "Spin–orbit coupling, which is left out, narrows the least direct gap by 0.26 eV, and may move the onsets by as much. The absorption at 589 nm could then be much stronger.", "The remaining notes are on the crystal's structure and ground state.", "At its size, the gap in r²SCAN+rVV10 is typically 20 to 40% too narrow, by our tests, and can be under half the real one."]}, "run_times": {"this_property": ["HSE06 single point with band energies (12 atoms, 144 k-points, bands at 3 k-points): 49 s on 16 vCPUs (AMD EPYC).", "HSE06 single point (12 atoms, 144 k-points): 82 s on 16 vCPUs (AMD EPYC).", "r²SCAN+rVV10 single point with independent-particle optics, 2 runs (12 atoms, 144 k-points): 21 s (1 k-point for the optics, 38 empty bands) and 4.7 min (66 empty bands) on 4 vCPUs (AMD EPYC).", "Together these used 55 vCPU-minutes."]}}